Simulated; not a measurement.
{"formula": "Tl5Nb2S4Br9", "space_group": "Immm", "property": "electronic permittivity and Born charges", "method": {"name": "HSE06 perturbation theory, with the ions held, on the structure from r²SCAN+rVV10", "program": "dft", "known_error": "In our tests of HSE06 on 19 crystals without moments, the electronic permittivity was typically 2% from the measured one, and at worst 35% too low."}, "notes": ["The indices and the reflectance, at normal incidence, hold well below the gap and above the vibrations, and the polarisability is by Clausius and Mossotti's relation. A single permittivity is a mean over directions, and the single index and the reflectance follow from the mean electronic permittivity. The principal indices are listed lowest first, and the birefringence is their spread.", "Tensors have x along a and y in the plane of a and b, and a Born tensor is that of the atom at its site's listed position, with a row for each direction of the field. An element's sites are numbered in the structure's order.", "The structure's stability wasn't tested in HSE06.", "The values leave out spin–orbit coupling.", "The remaining notes are on the crystal's structure and ground state.", "The gap in r²SCAN+rVV10 is typically 20 to 30% too narrow, by our tests."], "structure": {"cell": {"a": 7.139, "b": 10.101, "c": 15.888}, "sites": [["Tl", "2a", 0, 0, 0], ["Tl", "8l", 0, 0.282, 0.3364], ["Nb", "4j", 0.5, 0, 0.4098], ["S", "8n", 0.2496, 0.4003, 0], ["Br", "2b", 0, 0.5, 0.5], ["Br", "8l", 0, 0.2342, 0.1353], ["Br", "8m", 0.2494, 0, 0.2839]], "relaxed_in": "r²SCAN+rVV10", "starting_structure": "a calculated one from the Materials Project"}, "values": {"electronic_permittivity": 5.01, "refractive_index": 2.24, "principal_refractive_indices": [2.159, 2.237, 2.318], "birefringence": 0.159, "reflectance_below_the_gap": 0.146, "electronic_polarisability_Å3_per_formula_unit": 78.3, "electronic_permittivity_tensor": [[4.66, 0, 0], [0, 5.01, 0], [0, 0, 5.37]], "born_charges_e": [{"site": "Tl1", "mean": 2.03, "tensor": [[1.5, 0, 0], [0, 2.92, 0], [0, 0, 1.68]]}, {"site": "Tl2", "mean": 2.01, "tensor": [[1.88, 0, 0], [0, 1.98, -0.11], [0, -0.2, 2.17]]}, {"site": "Nb", "mean": 2.21, "tensor": [[1.84, 0, 0], [0, 2.42, 0], [0, 0, 2.36]]}, {"site": "S", "mean": -0.3, "tensor": [[-0.55, 0.84, 0], [0.31, -0.16, 0], [0, 0, -0.2]]}, {"site": "Br1", "mean": -1.84, "tensor": [[-1.63, 0, 0], [0, -1.77, 0], [0, 0, -2.12]]}, {"site": "Br2", "mean": -1.43, "tensor": [[-0.91, 0, 0], [0, -1.94, -0.04], [0, 0.08, -1.44]]}, {"site": "Br3", "mean": -1.43, "tensor": [[-1.31, 0, -0.23], [0, -1.38, 0], [-0.48, 0, -1.61]]}]}, "ground_state": {"method": "r²SCAN+rVV10", "program": "dft", "energy_above_hull_meV_per_atom": 4, "magnetic_order": "none"}, "run_times": {"this_property": ["HSE06 single point (20 atoms, 16 k-points): 51 s on 16 vCPUs (Intel Xeon).", "HSE06 DFPT permittivity and Born charges with their ground state (20 atoms, 16 k-points, further k-points of its own for the field's response): 3.6 min on 32 vCPUs (Intel Xeon).", "Together these used 2.2 vCPU-hours."]}}